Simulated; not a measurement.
{"formula": "TeS2", "space_group": "R-3m", "property": "refractive index and optical absorption", "method": {"name": "r²SCAN+rVV10 by independent particles, moved to HSE06's gap, without excitons, local fields, phonons or spin–orbit coupling", "program": "dft", "known_error": "In our tests on 54 crystals with direct gaps over 1.2 eV, it missed the refractive index measured below the gap by 3% on average, while Abbe numbers were about a quarter too high, and absorption near the edge was often only half the measured."}, "notes": ["Local fields would lower the index and the absorption most for light polarised perpendicular to its layers. In our tests on four layered semiconductors, that index less the one within the layers was 0.2 to 0.6 too high, so a large birefringence may be half the real one, and a small one many times too small or of the wrong sign. If p, d or f levels of Te form a band edge, spin–orbit coupling mixes them, which can brighten a weak or forbidden transition, though not one that parity forbids, and can shrink the spread between polarisations.", "Coordinates of k are in the reciprocal axes of the conventional cell."], "caution": "Some of these results are doubtful; see the notes after them.", "structure": {"cell": {"a": 3.794, "c": 18.003}, "sites": [["Te", "3a", 0, 0, 0], ["S", "6c", 0, 0, 0.2475]], "relaxed_in": "r²SCAN+rVV10", "starting_structure": "a calculated one from the Open Quantum Materials Database"}, "values": {"refractive_index_at_long_wavelengths": 3.95, "electronic_permittivity": 15.6, "refractive_index_at_589_nm": 4.98, "refractive_index_at_589_nm_by_polarisation": {"across c": 5.42, "along c": 4.03}, "birefringence_at_long_wavelengths": 0.587, "birefringence_at_589_nm": 1.383, "abbe_number": null, "onset_of_direct_absorption_at_1_per_μm_eV": 1.25, "onset_above_band_gap_eV": 0.47, "onset_of_direct_absorption_at_10_per_μm_eV": 1.68, "direct_absorption_at_589_nm_per_μm": 22, "efficiency_of_an_ideal_solar_cell_0.5_μm_thick_by_direct_absorption_percent": 19.0}, "ground_state": {"method": "r²SCAN+rVV10", "program": "dft", "energy_above_hull_meV_per_atom": 89, "magnetic_order": "none"}, "notes_on_the_results": {"notes": ["Every transition is moved up by 0.29 eV, which makes the least direct gap 0.89 eV, as in HSE06. The band gap in HSE06 is 0.78 eV, and without phonons nothing is absorbed between the two.", "The transition across r²SCAN+rVV10's least direct gap, at the zone-boundary point k = (0, 0, 1.5), is weak: its Kane energy 2|p|²/m is 0.47 eV, as a mean over polarisations (0.00 across c and 1.4 along c). The first transition at that point whose mean Kane energy is 1 eV or more lies 1.07 eV higher.", "Direct absorption that is under 1 per μm, but can still matter in a thick piece, begins at the least direct gap of 0.89 eV.", "Some polarisation reaches 1 per μm at 0.94 eV, and at 1.36 eV all of them do, a spread of 0.41 eV. By axis, it is first reached at 1.36 eV across c and 0.94 eV along c.", "Up to 8 eV, the mean ε₂, smoothed, has peaks of 26 at 3.2 eV, 25 at 4.0 eV and 4.9 at 6.6 eV.", "Light of 589 nm lies above the direct gap, so the index there is the real part of a complex one, which we haven't tested and which can change fast with the wavelength. The mean index doesn't rise from 656 nm to 486, where it is 4.86 and 4.75, so it has no Abbe number.", "Sunlight (AM1.5G) offers 55.9 mA/cm² above the band gap of 0.78 eV, of which a film 500 nm thick on a mirror, with no reflection at its front, absorbs 42.3 by direct transitions. With only the radiative loss of a perfect absorber with that gap, a film's efficiency would be 19.0%.", "Spin–orbit coupling, which is left out, narrows the least direct gap by 0.11 eV, and may move the onsets by as much.", "The onsets share the error of HSE06's gap. In our tests on 27 semiconductors to which it gave under 1 eV, HSE06 missed the measured gap by 0.2 eV on average.", "The remaining notes are on the crystal's structure and ground state.", "Another structure of this formula, one built by analogy with a form of TeSe₂, in space group C2, whose strongest bonds, judged by their lengths, form chains, lies 37 meV per atom below the crystal.", "In r²SCAN+rVV10, a gap as narrow as this crystal's is often half the real one, or less."]}, "run_times": {"this_property": ["HSE06 single point with band energies (3 atoms, 196 k-points, bands at 3 k-points): 9 s on 16 vCPUs (Intel Xeon 6975P-C).", "r²SCAN+rVV10 single point with independent-particle optics, 2 runs (3 atoms, 500 k-points): 5 s (1 k-point for the optics, 6 empty bands) and 43 s (15 empty bands) on 4 vCPUs (AMD EPYC).", "Together these used 5.6 vCPU-minutes."]}}